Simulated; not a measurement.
{"formula": "Mn3NiRh12", "space_group": "P4/mmm", "property": "magnetocrystalline anisotropy and orbital moments", "method": {"name": "r²SCAN with spin–orbit coupling, in the projected form, by second variation, summed by tetrahedra", "program": "dft", "known_error": "On 20 ferromagnetic metals in our tests, given their measured structures and orders, it had the measured easy direction for 16 and the anisotropy constant within a factor of two for 10, but another order can reverse its sign. r²SCAN has no unique form for spins that can tilt. On 60 random magnets with small cells, in the DFT code but with smearing, older PAW data and coarser k-meshes, the spin–orbit part in its multicollinear form, which we trust less, differed from the projected form's by a median of 21%, and had the other sign for 6. In the projected form, second variation came within 10% of self-consistent runs for 56 of the 58 of those that had both."}, "notes": ["The anisotropy is for 0 K, and includes the dipolar energy. We haven't tested the orbital moments against measurements.", "The remaining notes are on the crystal's structure and ground state.", "r²SCAN can give a metal moments that are too large, or that the real one lacks, and can choose the wrong order."], "structure": {"cell": {"a": 3.779, "c": 15.187}, "sites": [["Mn", "1a", 0, 0, 0], ["Mn", "2g", 0, 0, 0.2525], ["Ni", "1b", 0, 0, 0.5], ["Rh", "1c", 0.5, 0.5, 0], ["Rh", "1d", 0.5, 0.5, 0.5], ["Rh", "2h", 0.5, 0.5, 0.2514], ["Rh", "4i", 0, 0.5, 0.1261], ["Rh", "4i", 0, 0.5, 0.3782]], "relaxed_in": "r²SCAN", "starting_structure": "a calculated one from the Alexandria database"}, "values": {"anisotropy_constant_MJ_per_m3": -1.0, "anisotropy_energy_meV_per_magnetic_atom": -0.34, "easy_plane_at_right_angles_to": "c", "direction_is_clear_of_the_k_point_error": true, "orbital_moments_μB": {"spins along c": {"Mn1": 0.021, "Mn2": 0.022, "Ni": 0.048, "Rh1": -0.009, "Rh2": 0.05, "Rh3": -0.026, "Rh4": 0.002, "Rh5": 0.04}, "spins along a": {"Mn1": 0.022, "Mn2": 0.028, "Ni": 0.047, "Rh1": -0.004, "Rh2": 0.049, "Rh3": -0.018, "Rh4": 0.003, "Rh5": 0.044}}}, "ground_state": {"method": "r²SCAN", "program": "dft", "energy_above_hull_meV_per_atom": 21, "magnetic_order": "ferrimagnetic"}, "notes_on_the_results": {"notes": ["In the calculated order, spins are opposed in all of the Mn2–Ni pairs at 3.76 Å and in none of the Mn1–Mn1 pairs at 3.78 Å. An element's sites are numbered as they come in the structure. The real crystal's pattern can be another.", "Spin–orbit coupling is added to the collinear state by second variation. In r²SCAN the spin moments within atomic spheres are Mn1 −3.71, Mn2 3.71, Ni −0.97, Rh1 −0.13, Rh2 −0.55, Rh5 −0.35 μB. The magnetic atoms are taken to be those of Mn1, Mn2 and Ni.", "The spins lie in the plane at right angles to c. Along c they cost 0.339 meV per magnetic atom more, so K = −1.00 MJ/m³, to within about 0.05 from the k-points and how they are summed.", "In meV per magnetic atom, the energy along a less that along c is made of −0.232 from spin–orbit coupling in second variation with smearing, −0.027 from removing the smearing and −0.079 from the dipolar fields between the atoms (without a sample's shape). Half the change in each element's spin–orbit energy is Mn −0.007, Ni +0.053, Rh −0.260. That splits what two elements cause together equally between them, and would add up to the first part if second order were exact.", "Orbital moments are means over a site's atoms, projected on orthogonalised (Löwdin) atomic orbitals, in second variation, and positive where parallel to the atom's spin.", "The dipolar part is summed over the spin density of the run without spin–orbit coupling. It leaves out each atom's field on itself, taking an atom to be all the points that lie nearest to it.", "In its projected form, r²SCAN sees the spin density only along the direction that is being tested, so a tilt of the spins away from that direction has no exchange field.", "The finest k-mesh has 5,400 points. The directions' energies are summed on it by tetrahedra, which have no smearing but converge more slowly with the k-mesh. The density, the spin and orbital moments and the elements' shares have a Gaussian smearing of 0.1 eV. The PAW data and the cutoff, of 528 eV, are the defaults of the DFT code."]}, "run_times": {"this_property": ["r²SCAN single point (16 atoms, 200 k-points, spin-polarised): 26 s on 8 vCPUs (Intel Xeon).", "NumPy and SciPy, dipolar sum over the spin density: 6 s on 8 vCPUs (Intel Xeon).", "r²SCAN single point with force-theorem magnetic anisotropy, continued from the converged state, 2 runs (16 atoms, 200 k-points, spin-polarised): 4.7 min (1,600-point k-mesh for the non-self-consistent bands) and 9.2 min (5,400-point k-mesh for the non-self-consistent bands) on 8 vCPUs (Intel Xeon).", "Together these used 1.9 vCPU-hours."]}}